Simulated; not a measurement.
{"formula": "AcBr2F", "space_group": "R3m", "property": "electric field gradients and quadrupole couplings", "method": {"name": "r²SCAN+rVV10", "program": "dft", "known_error": "In our tests on 74 crystals, 83 quadrupole couplings of various elements lay typically 10% from the measured ones, and within 25% four times in five, though small ones can be far off."}, "notes": ["The gradients are for atoms at rest. Vzz is the tensor's principal value of largest size. A coupling is the size of eQVzz/h, for the isotope's tabulated quadrupole moment Q (Stone, IAEA, INDC(NDS)-0833, 2021). A site's number counts its element's sites in the structure's order.", "We haven't compared a gradient at Ac with measurement, so the known error doesn't cover it.", "The values leave out spin–orbit coupling.", "The remaining notes are on the crystal's structure and ground state.", "The gap of a halide in r²SCAN+rVV10 is typically 25 to 35% too narrow, by our tests.", "With spin–orbit coupling a gap in r²SCAN+rVV10 is usually too narrow, so it needn't be nearer the real one than the gap without."], "structure": {"cell": {"a": 4.359, "c": 20.983}, "sites": [["Ac", "3a", 0, 0, 0], ["Br", "3a", 0, 0, 0.2384], ["Br", "3a", 0, 0, 0.428], ["F", "3a", 0, 0, 0.6665]], "relaxed_in": "r²SCAN+rVV10", "starting_structure": "a calculated one from the Alexandria database"}, "values": {"sites": {"Ac": {"Vzz_1e21_V_per_m2": 32.9, "asymmetry": 0.0}, "Br1": {"Vzz_1e21_V_per_m2": 1.09, "asymmetry": 0.0, "Vzz_axis": "along c", "isotope": "79Br", "quadrupole_coupling_size_MHz": 8.16, "highest_NQR_line_MHz": 4.08}, "Br2": {"Vzz_1e21_V_per_m2": 0.94, "asymmetry": 0.0, "Vzz_axis": "along c", "isotope": "79Br", "quadrupole_coupling_size_MHz": 7.0, "highest_NQR_line_MHz": 3.5}, "F": {"Vzz_1e21_V_per_m2": -4.04, "asymmetry": 0.0}}}, "ground_state": {"method": "r²SCAN+rVV10", "program": "dft", "energy_above_hull_meV_per_atom": 14, "magnetic_order": "none"}, "notes_on_the_results": {"notes": ["By Löwdin's projections, Br1's p orbital along the axis of Vzz holds 1.77 electrons, and the two across it 1.77 each on average; Br2's p orbital along the axis of Vzz holds 1.77 electrons, and the two across it 1.77 each on average. These counts move charge from anions to cations, so they compare only between sites with like neighbours, and to about 0.03 electron. In our tests an imbalance of under 0.2 electron followed the gradient poorly.", "The remaining notes are on the crystal's structure and ground state.", "The crystal's relaxation began in space group Cm with 4 atoms in the primitive cell, and ended within 0.03 Å of the higher symmetry of space group R3m."]}, "run_times": {"this_property": ["r²SCAN+rVV10 single point with electric field gradients (4 atoms, 375 k-points): 41 s on 4 vCPUs (Intel Xeon).", "r²SCAN+rVV10 single point (4 atoms, 375 k-points): 44 s on 4 vCPUs (Intel Xeon).", "Together these used 5.7 vCPU-minutes."]}}